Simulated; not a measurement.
{"formula": "Li2Hg(HF2)F4", "space_group": "C2/m", "property": "effective masses", "method": {"name": "r²SCAN without spin–orbit coupling or phonons, as the bare bands' conductivity masses, averaged over each edge's carriers at 300 K", "program": "The DFT code and BoltzTraP2 26.3.1"}, "notes": ["A carrier's mass is the harmonic mean over directions.", "The distance to the next band is the least at one k-point, among the states within 0.1 eV of the edge.", "Spin–orbit coupling on its heavy atoms can change the masses markedly.", "The moments are held in their order, which a real crystal may have lost at 300 K. Another order, even of nearly the same energy, can halve or double a heavy mass.", "Values are capped at 50 mₑ. A heavier mass is only rough, and the interpolation's noise can make it far too light.", "The remaining notes are on the crystal's structure and ground state.", "r²SCAN can choose the wrong magnetic order, or give one to a crystal that really has none."], "caution": "Some of these results are doubtful; see the notes after them.", "values": {"electron_mass_mₑ": 8.2, "electron_masses_by_direction_mₑ": {"along b": 5.4, "at 21° from [101]": 5.6, "at 9° from [10−1]": "over 50"}, "electron_density_of_states_mass_mₑ": 20, "effective_density_of_conduction_states_at_300_K_per_cm3": 2.2e+21, "distance_to_the_next_conduction_band_of_its_spin_eV": 3.67, "hole_mass_mₑ": 5.3, "hole_masses_by_direction_mₑ": {"at 21° from [101]": 2.9, "along b": 4.6, "at 9° from [10−1]": "over 50"}, "hole_density_of_states_mass_mₑ": 16, "effective_density_of_valence_states_at_300_K_per_cm3": 1.6e+21, "distance_to_the_next_valence_band_of_its_spin_eV": 0.88}, "structure": {"cell": {"a": 5.577, "b": 8.569, "c": 4.517, "beta": 95.95}, "sites": [["Li", "4g", 0, 0.3308, 0], ["Hg", "2c", 0, 0, 0.5], ["H", "2d", 0, 0.5, 0.5], ["F", "4i", 0.4019, 0, 0.267], ["F", "8j", 0.1626, 0.1696, 0.7752]], "relaxed_in": "r²SCAN", "starting_structure": "a calculated one from the Alexandria database"}, "ground_state": {"method": "r²SCAN", "program": "dft", "energy_above_hull_meV_per_atom": 4, "magnetic_order": "antiferromagnetic"}, "notes_on_the_results": {"notes": ["Electrons: 5.38 mₑ along b, 5.57 at 21° from [101] and 10000 at 9° from [10−1], with a harmonic mean of 8.20. Their density-of-states mass, with all bands and valleys, is 19.5 mₑ. At the edge's own wavevector, the next band of its spin lies 4.64 eV higher. Among the states within 0.1 eV of the edge, that vertical distance falls to about 3.67 eV.", "Holes: 2.86 mₑ at 21° from [101], 4.64 along b and 1300 at 9° from [10−1], with a harmonic mean of 5.30. Their density-of-states mass, with all bands and valleys, is 16.1 mₑ. At the edge's own wavevector, the next band of its spin lies 1.08 eV lower. Among the states within 0.1 eV of the edge, that vertical distance falls to about 0.88 eV.", "The gap of these bands, 0.95 eV, is well under HSE06's, 2.27, so their edges may be other states than the real ones, or have other shapes.", "The magnetic cell is twice as large as the crystal's primitive cell. That folds the bands, so the next band can be the same one, brought from another wavevector.", "The remaining notes are on the crystal's structure and ground state.", "At its size, the gap in r²SCAN is typically 20 to 40% too narrow, by our tests, and can be under half the real one."], "on_the_method": {"known_error": "We have no test on magnets or on bands as narrow as its electrons' and holes', whose masses depend strongly on the functional, and whose real carriers often hop as small polarons."}}, "run_times": {"this_property": ["r²SCAN single point with band energies, 6 runs (20 atoms, 180 k-points, spin-polarised): from 12 s (bands at 78 k-points) to 79 s (bands at 301 k-points) on 16 vCPUs, summing to 3.2 min.", "BoltzTraP2, band interpolation and Boltzmann transport (20 atoms, 4 bands, 602 irreducible k-points): 7 s on 4 vCPUs (Intel Xeon).", "Together these used 52 vCPU-minutes."]}}